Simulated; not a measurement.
{"formula": "Au2SbSe", "space_group": "Cm", "property": "Bader charges", "method": {"name": "r²SCAN, with Bader's analysis of the density", "program": "our DFT code", "known_error": "In our tests on over 100 crystals, our DFT code's and VASP's mean charges of an element differed by 0.01 e in the median, and by about 0.3 e at most, in perchlorates, where our DFT code's match a calculation with all the electrons."}, "notes": ["Sites are numbered by element in the order of the structure's list, and are given only where an element's atoms differ by 0.05 e or more.", "A Bader charge is not an oxidation state: in a salt it's usually smaller, and in an alloy it also counts how the atoms share the space.", "Our own script averages the atoms' charges, and gives any maximum of the density on a bond between two like atoms of a non-metal or metalloid to those atoms.", "Electrons between the atoms, as in an electride, count as an atom's unless the density has a maximum there.", "The values leave out spin–orbit coupling."], "structure": {"cell": {"a": 7.913, "b": 4.163, "c": 6.551, "beta": 116.07}, "sites": [["Au", "2a", 0, 0, 0], ["Au", "2a", 0.2857, 0, 0.7647], ["Sb", "2a", 0.5752, 0, 0.5538], ["Se", "2a", 0.6786, 0, 0.221]], "relaxed_in": "r²SCAN", "starting_structure": "a calculated one from the Alexandria database"}, "values": {"mean_charges_e": {"Au": -0.2, "Sb": 0.75, "Se": -0.36}, "charges_of_unlike_sites_e": {"Au1": -0.02, "Au2": -0.37}, "mean_basin_volumes_Å3": {"Au": 23.3, "Sb": 24.8, "Se": 25.5}}, "ground_state": {"method": "r²SCAN", "program": "our DFT code", "energy_above_hull_meV_per_atom": 94, "magnetic_order": "none"}, "run_times": {"this_property": ["Our DFT code, r²SCAN single point with Bader charges (4 atoms, 2,304 k-points): 25 s on 16 vCPUs (AMD EPYC)."]}}